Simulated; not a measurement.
{"formula": "TlBi2Cl7", "space_group": "P-1", "property": "phonon spectrum", "method": {"name": "harmonic phonons by finite displacements in r²SCAN+rVV10", "program": "The DFT code for the forces and phonopy 4.13 for the interpolation, with our own scripts for the force constants and sums", "known_error": "In our tests of r²SCAN on insulators without moments, the highest optical frequency at Γ, without any longitudinal shift, was typically 1.3% from the measured one (91 crystals) and the entropy at 298 K 1.2% (62), with nine in ten within about 6 and 4%, but one soft polar mode was 30% too low."}, "notes": ["The force constants are from frozen waves at 8 distinct wavevectors, on a superlattice that is at least 13 Å across.", "The LO–TO splitting is from Born charges and ε∞ found by perturbation theory with r²SCAN.", "The optical frequencies at Γ are without the shift of the longitudinal modes.", "The sums over the modes are given whether or not the crystal survives to each temperature, and leave out anharmonicity and thermal expansion.", "An instability between the calculated wavevectors could be missed, as could a weak one to a uniform strain.", "The Debye temperature is that of a Debye spectrum with the same mean frequency, and can lie far from the usual one, which rests on the sound waves.", "The dispersion's lines are in the reciprocal axes of the conventional cell, and run from Γ up to the wave that doubles the primitive cell. A point with * is interpolated, which is least sure for the lowest branches, and can make a real mode imaginary. At ζ = 0 the longitudinal modes have their shift for that direction.", "Wavevectors q are in the reciprocal axes of the conventional cell.", "The vibrations are calculated without spin–orbit coupling, which can shift them with such heavy atoms.", "The remaining notes are on the crystal's structure and ground state.", "Without spin–orbit coupling, the gap in r²SCAN+rVV10 of a compound of Pb, Bi or Po can be far wider than the real one, as it is in PbTe and Bi₂Te₃.", "With spin–orbit coupling a gap in r²SCAN+rVV10 is usually too narrow, so it needn't be nearer the real one than the gap without."], "values": {"has_imaginary_modes": false, "highest_frequency_cm-1": 286, "optical_frequencies_at_gamma_cm-1": [20, 23, 28, 32, 35, 38, 38, 42, 46, 47, 50, 53, 57, 59, 59, 71, 72, 74, 77, 80, 82, 85, 87, 92, 94, 105, 109, 112, 116, 118, 121, 128, 132, 139, 142, 148, 159, 159, 169, 173, 178, 186, 188, 192, 198, 199, 206, 220, 223, 224, 231, 237, 247, 256, 274, 275, 280], "highest_longitudinal_frequency_at_gamma_cm-1": 284, "frequencies_at_zone_boundary_cm-1": {"q = (0, 0, 1/2)": [15, 15, 21, 24, 25, 31, 31, 36, 38, 39, 43, 47, 48, 50, 55, 56, 60, 61, 66, 68, 73, 75, 79, 82, 87, 89, 92, 96, 107, 109, 113, 116, 125, 126, 130, 141, 142, 152, 154, 158, 161, 165, 179, 181, 187, 187, 197, 202, 208, 209, 221, 225, 231, 232, 240, 254, 258, 272, 277, 285], "q = (1/2, 1/2, 0)": [16, 24, 26, 28, 28, 30, 34, 36, 38, 42, 42, 45, 50, 54, 55, 62, 62, 65, 71, 71, 73, 78, 82, 84, 88, 89, 101, 103, 104, 107, 116, 117, 124, 124, 130, 141, 143, 144, 150, 160, 160, 163, 175, 184, 186, 187, 194, 196, 209, 210, 217, 223, 226, 239, 241, 250, 265, 267, 276, 276], "q = (1/2, 1/2, 1/2)": [18, 24, 25, 27, 29, 30, 36, 39, 41, 43, 43, 47, 48, 54, 55, 59, 65, 66, 67, 68, 77, 77, 80, 82, 83, 90, 100, 105, 107, 112, 115, 120, 122, 127, 133, 138, 142, 143, 149, 159, 161, 172, 175, 176, 186, 187, 194, 196, 206, 209, 219, 219, 232, 233, 244, 252, 262, 271, 274, 276], "q = (0, 1/2, 0)": [18, 19, 23, 25, 27, 32, 33, 34, 35, 43, 45, 49, 50, 51, 52, 57, 60, 65, 69, 73, 76, 77, 78, 82, 85, 89, 99, 104, 104, 107, 117, 121, 122, 122, 130, 137, 142, 150, 153, 159, 165, 170, 178, 182, 185, 191, 194, 198, 200, 217, 218, 224, 228, 238, 239, 251, 267, 271, 272, 281], "q = (0, 1/2, 1/2)": [20, 20, 23, 27, 28, 31, 32, 34, 40, 40, 45, 48, 49, 53, 56, 59, 60, 65, 68, 71, 73, 75, 81, 82, 83, 86, 98, 105, 106, 110, 116, 122, 123, 126, 135, 138, 141, 145, 152, 156, 162, 165, 174, 185, 190, 192, 194, 196, 202, 213, 225, 226, 231, 232, 245, 250, 267, 267, 270, 282], "q = (1/2, 0, 0)": [22, 24, 24, 29, 30, 32, 34, 34, 35, 42, 45, 46, 51, 51, 55, 55, 58, 65, 69, 72, 75, 78, 80, 82, 89, 93, 94, 95, 101, 108, 112, 121, 122, 126, 126, 132, 138, 140, 149, 158, 160, 167, 173, 176, 185, 190, 194, 198, 207, 212, 218, 226, 232, 238, 241, 246, 257, 270, 270, 286], "q = (1/2, 0, 1/2)": [22, 22, 25, 27, 28, 30, 33, 34, 41, 46, 46, 48, 51, 52, 54, 56, 62, 63, 63, 68, 72, 76, 78, 84, 86, 91, 96, 97, 108, 114, 117, 117, 120, 123, 129, 134, 135, 143, 151, 158, 161, 167, 173, 180, 182, 188, 192, 198, 206, 210, 221, 226, 228, 235, 240, 248, 258, 270, 279, 280]}, "dispersion_cm-1": {"(ζ, 0, 0)": {"ζ = 0": [0, 0, 0, 21, 23, 28, 35, 37, 38, 40, 42, 46, 50, 50, 54, 57, 59, 59, 71, 72, 75, 77, 80, 82, 85, 92, 92, 99, 105, 109, 112, 116, 118, 121, 128, 132, 140, 142, 152, 159, 162, 171, 173, 186, 188, 190, 192, 198, 202, 220, 223, 224, 229, 231, 247, 256, 256, 274, 275, 280], "ζ = 1/4*": [14, 17, 22, 23, 26, 30, 33, 36, 38, 38, 44, 48, 49, 52, 54, 55, 56, 62, 71, 72, 74, 76, 81, 84, 87, 93, 94, 95, 106, 108, 112, 118, 120, 122, 126, 132, 138, 142, 151, 158, 161, 169, 170, 184, 186, 188, 198, 200, 201, 208, 222, 226, 232, 233, 246, 251, 258, 271, 273, 285], "ζ = 1/2": [22, 24, 24, 29, 30, 32, 34, 34, 35, 42, 45, 46, 51, 51, 55, 55, 58, 65, 69, 72, 75, 78, 80, 82, 89, 93, 94, 95, 101, 108, 112, 121, 122, 126, 126, 132, 138, 140, 149, 158, 160, 167, 173, 176, 185, 190, 194, 198, 207, 212, 218, 226, 232, 238, 241, 246, 257, 270, 270, 286]}, "(0, ζ, 0)": {"ζ = 0": [0, 0, 0, 21, 23, 28, 33, 35, 38, 39, 42, 46, 48, 50, 57, 59, 59, 61, 72, 73, 75, 77, 82, 84, 85, 92, 94, 101, 105, 112, 115, 116, 119, 128, 132, 135, 142, 142, 154, 159, 166, 173, 178, 179, 186, 188, 192, 198, 201, 220, 220, 223, 226, 231, 247, 255, 256, 275, 278, 280], "ζ = 1/4*": [11, 14, 21, 24, 28, 29, 30, 34, 37, 40, 41, 46, 48, 51, 55, 58, 61, 62, 70, 72, 74, 78, 81, 83, 88, 90, 98, 101, 104, 108, 114, 120, 120, 126, 132, 137, 138, 147, 152, 159, 165, 171, 179, 180, 186, 189, 190, 200, 201, 218, 219, 223, 228, 233, 245, 253, 260, 273, 277, 280], "ζ = 1/2": [18, 19, 23, 25, 27, 32, 33, 34, 35, 43, 45, 49, 50, 51, 52, 57, 60, 65, 69, 73, 76, 77, 78, 82, 85, 89, 99, 104, 104, 107, 117, 121, 122, 122, 130, 137, 142, 150, 153, 159, 165, 170, 178, 182, 185, 191, 194, 198, 200, 217, 218, 224, 228, 238, 239, 251, 267, 271, 272, 281]}, "(0, 0, ζ)": {"ζ = 0": [0, 0, 0, 20, 23, 28, 33, 35, 38, 39, 42, 46, 47, 50, 53, 57, 59, 59, 72, 72, 75, 77, 82, 83, 85, 90, 92, 100, 105, 112, 114, 116, 119, 128, 132, 139, 142, 148, 158, 159, 159, 173, 177, 181, 186, 188, 194, 198, 204, 220, 222, 223, 224, 231, 247, 250, 256, 275, 276, 284], "ζ = 1/4*": [9, 12, 18, 22, 24, 28, 32, 35, 36, 39, 42, 47, 47, 49, 53, 58, 59, 62, 68, 70, 75, 76, 80, 83, 87, 89, 91, 99, 106, 111, 113, 117, 120, 128, 131, 140, 142, 149, 156, 158, 160, 168, 179, 181, 186, 187, 197, 199, 204, 216, 222, 223, 228, 232, 243, 253, 257, 273, 277, 285], "ζ = 1/2": [15, 15, 21, 24, 25, 31, 31, 36, 38, 39, 43, 47, 48, 50, 55, 56, 60, 61, 66, 68, 73, 75, 79, 82, 87, 89, 92, 96, 107, 109, 113, 116, 125, 126, 130, 141, 142, 152, 154, 158, 161, 165, 179, 181, 187, 187, 197, 202, 208, 209, 221, 225, 231, 232, 240, 254, 258, 272, 277, 285]}}, "density_of_states": {"bin_width_cm-1": 20, "percent_of_modes": [2, 13, 12, 10, 8, 8, 7, 6, 5, 8, 5, 6, 4, 4, 1]}, "mean_frequency_cm-1": 124, "mean_frequency_by_element_cm-1": {"Tl": 35, "Bi": 81, "Cl": 150}, "debye_temperature_of_the_mean_frequency_K": 239, "widest_gap_cm-1": 0, "zero_point_energy_meV_per_atom": 23.1, "vibrational_free_energy_meV_per_atom": {"50 K": 21, "100 K": 13, "200 K": -16, "298 K": -56, "600 K": -224, "1000 K": -507}, "vibrational_entropy_J_per_K_mol_atoms": {"50 K": 9.6, "100 K": 20.2, "200 K": 34.8, "298 K": 44.2, "600 K": 61.3, "1000 K": 73.9}, "isochoric_heat_capacity_J_per_K_mol_atoms": {"50 K": 11.8, "100 K": 18.6, "200 K": 22.9, "298 K": 24.0, "600 K": 24.7, "1000 K": 24.9}, "isochoric_specific_heat_at_298_K_J_per_g_K": 0.275, "mean_on_site_force_constant_N_per_m": {"Tl": 19, "Bi": 124, "Cl": 57}, "rms_displacement_along_one_axis_at_298_K_Å": {"Tl": 0.224, "Bi": 0.144, "Cl": 0.182}, "rms_displacement_along_one_axis_at_0_K_Å": {"Tl": 0.054, "Bi": 0.039, "Cl": 0.067}, "rms_displacement_by_axis_at_298_K_Å": {"Tl": {"a": 0.255, "b": 0.217, "c": 0.225}, "Bi": {"a": 0.147, "b": 0.144, "c": 0.135}, "Cl": {"a": 0.184, "b": 0.177, "c": 0.181}}}, "structure": {"cell": {"a": 6.844, "b": 8.696, "c": 10.667, "alpha": 75.38, "beta": 72.25, "gamma": 73.34}, "sites": [["Tl", "2i", 0.0748, 0.165, 0.128], ["Bi", "2i", 0.318, 0.6292, 0.1637], ["Bi", "2i", 0.4215, 0.2538, 0.53], ["Cl", "2i", 0.0874, 0.2463, 0.8026], ["Cl", "2i", 0.1738, 0.3479, 0.3612], ["Cl", "2i", 0.2556, 0.4893, 0.9865], ["Cl", "2i", 0.2775, 0.8497, 0.326], ["Cl", "2i", 0.3027, 0.9467, 0.6231], ["Cl", "2i", 0.3595, 0.8708, 0.969], ["Cl", "2i", 0.3527, 0.5462, 0.6485]], "relaxed_in": "r²SCAN+rVV10", "starting_structure": "a calculated one from the Materials Project"}, "ground_state": {"method": "r²SCAN+rVV10", "program": "dft", "energy_above_hull_meV_per_atom": 0, "magnetic_order": "none"}, "notes_on_the_results": {"notes": ["The zone's boundary is listed only where a wave doubles the cell. The softest mode there has 44% of its kinetic energy on Bi, 29% on Tl and 27% on Cl.", "The spectrum has no gap wider than 6 cm⁻¹."]}, "run_times": {"this_property": ["r²SCAN+rVV10 single point, 271 runs: from 8 s (20 atoms, 32 k-points) to 51 s (40 atoms, 16 k-points) on 16 vCPUs (AMD EPYC), summing to 2.3 h.", "r²SCAN DFPT permittivity and Born charges with their ground state (20 atoms, 18 k-points, further k-points of its own for the field's response): 37 s on 16 vCPUs (AMD EPYC).", "phonopy, phonon spectrum and thermal properties from given force constants (20 atoms): 19 s on 4 vCPUs (Intel Xeon).", "phonopy, phonon density of states from given force constants (20 atoms): 5 s on 4 vCPUs (Intel Xeon).", "phonopy, phonon dispersion from given force constants (20 atoms): 2 s on 4 vCPUs (Intel Xeon).", "Together these used 36 vCPU-hours."]}}